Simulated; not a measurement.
{"formula": "ZnO", "space_group": "Pbca", "property": "relaxed structure and formation energy", "method": {"name": "r²SCAN", "program": "dft", "known_error": "On oxides and halides in our tests, it missed measured formation enthalpies by 0.07 eV per atom and volumes by 1% on average. Its competing phases and elements may have used any of our builds. Put on one zero, their energies agreed within 0.13 meV per atom in nine of ten, but about one magnetic run in fifty ended in another state."}, "notes": ["A learned potential took the relaxation's first steps, and DFT finished it. No distortion of lower symmetry was looked for, except any that an order of spins or orbitals brings, so the crystal may be unstable against one.", "The hull is built from a list of measured and predicted phases of these elements, in the same method. Most of those were relaxed by a learned potential and then loosely by DFT, which in a few left the potential's cell as it was.", "The formation energy is relative to hcp Zn and O₂ molecules.", "The gap of an oxide of Zn, Cd, In or tetravalent Sn in r²SCAN is often half the real one."], "structure": {"cell": {"a": 5.454, "b": 6.428, "c": 5.64}, "sites": [["Zn", "8c", 0.1834, 0.1341, 0.0898], ["O", "8c", 0.1868, 0.6322, 0.4096]], "relaxed_in": "r²SCAN", "before_relaxation": {"source": "a calculated one from the Alexandria database", "space_group": "Pbca", "cell": {"a": 5.578, "b": 6.536, "c": 5.709}, "sites": [["Zn", "8c", 0.1827, 0.1344, 0.0898], ["O", "8c", 0.1848, 0.6325, 0.4099]]}}, "values": {"formation_energy_eV_per_atom": -1.599, "energy_above_hull_meV_per_atom": 37, "cohesive_energy_eV_per_atom": 3.76, "band_gap_eV": 1.24, "gap_is_direct": true, "least_direct_gap_eV": 1.24, "density_g_per_cm3": 5.47, "volume_Å3_per_atom": 12.36, "magnetic_order": "none", "dimensions_of_bonding": 3, "is_polar": false, "nearest_neighbours_Å": {"Zn–O": 1.94}, "neighbours": {"Zn": "4 O at 1.94 to 2.02 Å [ZnO₄ tetrahedron, angles 90 to 118°]", "O": "4 Zn at 1.94 to 2.02 Å"}, "shortest_distances_of_other_pairs_Å": {"Zn–Zn": 2.83}, "lowest_mixture_of_other_formulas": [{"formula": "ZnO2", "space_group": "Pa-3", "share_of_atoms": 0.75, "formation_energy_eV_per_atom": -0.887, "structure_is_from": "the Materials Project"}, {"formula": "Zn", "share_of_atoms": 0.25}], "energy_above_that_mixture_meV_per_atom": -934}, "measured": ["Measured on ZnO (hexagonal, P63mc): band gap 3.3 eV.", "Measured on ZnO (wurtzite, P63mc): band gap 3.37 eV (bulk).", "Measured on ZnO (hexagonal (C6v)): band gap 3.44 eV (single crystal, direct).", "Measured on ZnO (P63mc): band gap 3.25 eV.", "Measured on ZnO (hexagonal): band gap 3.3 eV (298 K, direct, approximate).", "Measured on ZnO (P63mc): cohesive energy 174 kcal/mol.", "Measured on ZnO (P63mc): cohesive energy 728.18 kJ/mol (standard enthalpy of atomisation at 298 K).", "Measured on ZnO (wurtzite, P63mc): cohesive energy 3.76 eV per atom.", "Measured on ZnO (phase not stated): density 5.68 g/cm³ (single crystal, hexagonal, class 6mm).", "Measured on ZnO (P63mc): density 5.61 g/cm³ (theoretical density).", "Measured on ZnO (zincite, P63mc): density 5.6 g/cm³ (synthetic).", "Measured on ZnO (P63mc): formation enthalpy -348.28 kJ/mol (298.15 K).", "Measured on ZnO (P63mc): formation enthalpy -348 kJ/mol (298 K).", "Measured on ZnO (P63mc): volume 11.90 Å³/atom (293 K, diffraction).", "Measured on ZnO (P63mc): volume 11.90 Å³/atom (298 K, diffraction).", "Measured on ZnO (P63mc): volume 11.80 Å³/atom (diffraction)."], "notes_on_the_results": {"notes": ["Through its 4 O, Zn shares an edge with 1 Zn, and corners with 10 Zn (Zn–O–Zn 110 to 119°).", "The crystal lies 37 meV per atom above another structure of this formula, a measured one (COD 2300450) in space group P6_3mc. That structure has a formation energy of −1.636 eV per atom and 11.8 Å³ per atom, and is listed with 4 atoms in its primitive cell. On its own mesh of k-points, that structure's gap is 1.2 eV in r²SCAN.", "No moments survive from a start with parallel spins.", "The band gap is direct, at Γ."]}, "run_times": {"relaxation_and_ground_state": ["The learned potential PET-MAD, first guess at the structure, which DFT may not use (16 atoms): 18 s on 4 vCPUs (AMD EPYC).", "r²SCAN single point, 2 runs (16 atoms): 13 s (48 k-points, spin-polarised) and 13 s (200 k-points) on 4 vCPUs (AMD EPYC).", "r²SCAN relaxation (16 atoms, 48 k-points, 5 steps): 13 s on 4 vCPUs (AMD EPYC).", "r²SCAN single point with band energies, 2 runs (16 atoms, 48 k-points): 9 s (bands at 4 k-points) and 17 s (bands at 63 k-points) on 4 vCPUs (AMD EPYC).", "Together these used 5.5 vCPU-minutes."]}}